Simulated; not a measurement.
{"material": "amorphous SiO₂/largely crystalline HfO₂ with an oxide layer of Gd", "family": "dipole layers between amorphous silica and largely crystalline hafnia", "design": {"dopant": "Gd", "codopant": null, "share": 50}, "added_cations_1e14_per_cm2": {"Gd": 7.26}, "method": "Learned potentials made this structure. NEP89 quenched the two films, and PET-MAD relaxed them, and then, with every mass set to 25 u, melted the middle of the stack at 5000 K, held it at 3200 K for 4.5 ps, cooled it to 1400 K in 9 ps and then to 100 K, and relaxed it. r²SCAN in VASP at 420 eV (PAW, Γ point, dipole correction) then relaxed it for up to 12 steps, towards 0.12 eV/Å. Atoms tagged 0 stayed where the potentials put them, and those tagged 2 moved as one body. A threshold shift is the vacuum step of a blank, which is the same stack with a layer of HfO₂, less this stack's. The learned potential is poor for open 4f shells, so it melted Y in place of Gd, and only the DFT relaxation tells the two apart. There Gd is trivalent, with its 4f electrons held in the core, so their levels are left out of the gap. Our DFT code has no PAW file of Eu, Gd or Yb with 4f in the core, so VASP calculated these cells. The undoped ones are our DFT code's.", "check_against_measurements": "This method missed its check: for six elements, differences between mean shifts were 0.32 V off, where 0.25 was allowed and predicting no change gives 0.44. That supports a large change's direction, and not its size. The other quantities are unchecked. Measured with Gd alone, in other stacks: about −0.35 V from a cap of unknown dose, though +0.11 V without the gate's silicon overlayer (Caraveo-Frescas et al., Applied Physics Letters, 2012).", "limits": "There is no silicon channel, gate metal or fixed charge, and the layer was put at the interface by hand. The potentials have no explicit long-range electrostatics. PET-MAD's energies favour large dipoles more than r²SCAN's do, so it probably exaggerates differences between layers. The slab's free faces can set its gap. The melt's height is fixed by an assumed volume for each oxide, which the added thickness mostly repeats.", "note": "This is one small glass. Its step scatters from glass to glass by 0.6 to 1.2 V, depending on the layer, so only the mean of many is a prediction. A state's shares are of its weight inside VASP's PAW spheres, and another division would give other shares.", "zero_of_the_shifts": "The blank only adds HfO₂ to HfO₂, which should shift nothing, yet its vacuum step lies 0.26 ± 0.05 V from that of the stack with no layer, for an unknown cause. So the zero of these shifts is unsure by about that much, and those from the blank were mostly more negative than the measured ones.", "threshold_shift_of_all_cells_V": {"mean": -0.396, "standard_error": 0.07, "cells": 127, "mean_from_the_stack_with_no_layer": -0.132}, "r2SCAN": {"vacuum_step_hafnia_less_silica_eV": -0.712, "slab_gap_eV": 4.38, "highest_filled_state_shares": {"O": 0.94, "Si": 0.0, "Hf": 0.06, "Gd": 0.0}, "lowest_empty_state_shares": {"O": 0.27, "Si": 0.11, "Hf": 0.48, "Gd": 0.14}, "threshold_shift_V": -0.859, "largest_force_left_eV_per_angstrom": 0.211, "dopants": {"Gd": {"effective_coordination_number": 5.32, "oxygen_bond_angstrom": 2.298, "share_of_its_oxygens_on_Si": 0.28, "share_of_its_oxygens_on_Hf": 0.64}}, "Si_O_Si_bridges": 44, "oxygens_on_one_Si": 8, "O_O_bonds": 0}, "structure_from_the_learned_potentials": {"cell_angstrom": [10.5, 10.5, 29.0], "elements": "O Si Si O O Si Si O O Si O O O O O O Si Si O O O O O Si O O O O O Si O O Si Si Si O O O O O Si O Si O O Si O Si O O O O O O Si Si Si O Si O Si O O O O O Si Si Si O O O O O O O Hf O O Hf Hf O Hf O Hf O O Hf O O O Hf O O Hf O Hf O O Hf O O O O Hf O O O Hf Hf O O O Hf O Hf O Hf O O O Hf O Hf O Hf O O O Hf O O Hf O O Hf O Hf O O O Hf O O Gd O Gd Gd O O O O Gd O Gd O O Gd O O O Gd O Gd", "tags": "01110110100100100000110011110000010110001101001101000110001101001101100012212112121121211212222111121122221221122221211121122112121112212211212211111111111111111111", "positions_angstrom": [[3.617, 1.126, 7.347], [0.071, 0.72, 11.636], [7.485, 0.78, 11.729], [7.759, 0.888, 10.125], [2.63, 7.328, 5.521], [5.466, 6.058, 12.452], [2.952, 1.53, 11.41], [6.095, 4.151, 5.758], [5.722, 4.382, 12.562], [1.507, 3.139, 6.144], [9.418, 0.23, 5.975], [1.964, 8.337, 9.969], [2.141, 4.634, 5.904], [0.182, 6.115, 5.967], [5.972, 2.999, 10.174], [10.441, 2.784, 5.811], [6.279, 2.517, 5.948], [1.749, 6.162, 6.297], [7.219, 9.412, 6.826], [8.988, 1.961, 7.898], [3.913, 0.371, 11.94], [9.167, 6.64, 13.602], [2.459, 2.173, 5.247], [8.832, 9.543, 6.927], [2.109, 5.404, 14.69], [4.614, 8.61, 10.999], [8.863, 5.437, 11.098], [4.487, 9.016, 13.687], [9.32, 8.074, 6.531], [2.61, 7.685, 8.616], [4.846, 8.746, 6.288], [6.202, 2.205, 7.547], [6.778, 5.261, 6.748], [9.11, 5.246, 12.709], [9.443, 6.507, 6.903], [10.311, 1.151, 10.11], [6.569, 2.03, 12.378], [1.699, 2.822, 7.738], [9.465, 6.393, 8.534], [7.808, 2.2, 5.496], [0.957, 8.234, 11.243], [5.761, 6.34, 10.842], [3.26, 8.761, 6.064], [10.024, 7.709, 10.71], [5.09, 1.649, 5.231], [9.194, 1.832, 6.273], [2.819, 1.559, 9.807], [4.903, 9.584, 12.269], [9.324, 9.931, 8.426], [0.891, 5.503, 10.399], [3.969, 6.852, 8.93], [2.619, 8.9, 7.542], [6.53, 4.688, 8.248], [0.51, 9.687, 11.94], [5.46, 3.069, 11.68], [3.077, 2.262, 8.374], [6.088, 8.315, 7.194], [6.265, 6.781, 6.703], [9.961, 6.173, 10.094], [1.427, 1.58, 12.056], [3.602, 1.123, 5.717], [3.809, 2.898, 11.807], [8.343, 5.433, 6.404], [1.749, 6.509, 7.904], [6.527, 10.036, 12.128], [0.079, 4.652, 13.106], [5.746, 3.326, 8.625], [9.06, 0.879, 9.111], [5.12, 7.513, 9.924], [5.972, 8.356, 8.826], [3.092, 10.142, 5.214], [4.138, 3.494, 8.475], [1.625, 0.516, 17.881], [0.362, 7.965, 21.763], [0.411, 9.716, 23.717], [7.312, 4.77, 18.203], [1.777, 9.714, 22.242], [4.329, 9.825, 19.6], [7.568, 9.058, 15.231], [7.026, 2.707, 22.261], [0.556, 7.885, 19.657], [5.614, 0.962, 21.772], [8.317, 3.164, 17.613], [4.367, 4.512, 18.022], [9.617, 4.458, 23.353], [1.589, 9.609, 20.166], [8.47, 9.712, 23.783], [0.579, 4.493, 19.695], [9.818, 3.194, 18.891], [8.137, 4.457, 21.974], [7.666, 2.025, 15.758], [7.026, 6.208, 22.261], [3.212, 9.712, 23.777], [8.471, 6.212, 23.783], [1.776, 2.713, 22.24], [6.885, 9.705, 20.115], [8.267, 6.81, 18.371], [4.175, 1.579, 18.493], [2.583, 9.623, 15.735], [7.029, 9.709, 22.256], [1.572, 4.735, 17.876], [4.386, 6.517, 19.592], [5.656, 2.708, 23.733], [5.61, 4.457, 21.774], [1.776, 6.214, 22.242], [2.892, 7.965, 21.958], [9.634, 8.451, 18.374], [8.14, 7.959, 21.969], [9.616, 7.96, 23.352], [5.728, 4.691, 19.506], [6.906, 6.36, 20.127], [5.611, 7.953, 21.774], [8.47, 2.707, 23.786], [9.618, 0.961, 23.352], [5.656, 6.206, 23.733], [0.941, 9.309, 16.782], [0.36, 4.463, 21.761], [5.998, 0.85, 19.21], [9.777, 3.627, 16.31], [9.803, 6.083, 19.521], [0.413, 2.714, 23.718], [5.541, 8.199, 19.676], [6.416, 2.781, 19.924], [4.359, 4.462, 23.355], [5.655, 9.71, 23.724], [3.073, 6.17, 18.149], [1.771, 6.204, 20.104], [2.894, 0.962, 21.956], [4.955, 2.396, 14.857], [4.359, 7.961, 23.355], [1.779, 7.831, 18.009], [6.38, 6.826, 13.474], [2.696, 0.761, 19.573], [2.89, 4.466, 21.959], [0.412, 6.212, 23.719], [7.797, 0.154, 16.478], [0.365, 0.967, 21.761], [4.36, 0.96, 23.353], [0.558, 7.849, 15.341], [1.812, 2.661, 20.014], [8.143, 0.96, 21.966], [6.719, 3.268, 14.471], [3.213, 2.713, 23.769], [3.213, 6.215, 23.774], [10.441, 5.543, 15.276], [6.098, 4.781, 15.49], [3.968, 0.85, 16.238], [6.496, 7.024, 15.643], [8.148, 4.194, 13.436], [3.943, 6.674, 16.345], [5.903, 0.088, 17.2], [9.044, 0.756, 12.394], [9.407, 8.706, 14.166], [1.557, 7.449, 12.513], [1.963, 5.231, 12.288], [6.522, 7.775, 17.919], [2.624, 2.548, 16.052], [2.872, 7.652, 14.508], [3.906, 6.17, 12.823], [8.562, 6.453, 16.46], [7.923, 1.243, 18.242], [3.863, 4.29, 15.718], [9.846, 10.313, 15.978], [0.98, 2.585, 17.275]]}, "structure_after_r2SCAN": {"cell_angstrom": [10.5, 10.5, 29.0], "elements": "O Si Si O O Si Si O O Si O O O O O O Si Si O O O O O Si O O O O O Si O O Si Si Si O O O O O Si O Si O O Si O Si O O O O O O Si Si Si O Si O Si O O O O O Si Si Si O O O O O O O Hf O O Hf Hf O Hf O Hf O O Hf O O O Hf O O Hf O Hf O O Hf O O O O Hf O O O Hf Hf O O O Hf O Hf O Hf O O O Hf O Hf O Hf O O O Hf O O Hf O O Hf O Hf O O O Hf O O Gd O Gd Gd O O O O Gd O Gd O O Gd O O O Gd O Gd", "tags": "01110110100100100000110011110000010110001101001101000110001101001101100012212112121121211212222111121122221221122221211121122112121112212211212211111111111111111111", "positions_angstrom": [[3.617, 1.126, 7.347], [0.173, 0.673, 11.621], [7.614, 0.76, 11.686], [7.853, 0.942, 10.097], [2.63, 7.328, 5.521], [5.726, 6.022, 12.303], [3.071, 1.466, 11.417], [6.095, 4.151, 5.758], [5.934, 4.352, 12.447], [1.507, 3.139, 6.144], [9.418, 0.23, 5.975], [1.98, 8.402, 9.921], [2.141, 4.634, 5.904], [0.182, 6.115, 5.967], [5.989, 2.926, 10.146], [10.441, 2.784, 5.811], [6.279, 2.517, 5.948], [1.749, 6.162, 6.297], [7.219, 9.412, 6.826], [8.988, 1.961, 7.898], [4.063, 0.305, 11.898], [9.47, 6.414, 13.38], [2.459, 2.173, 5.247], [8.832, 9.543, 6.927], [2.342, 5.436, 14.461], [4.691, 8.504, 11.043], [9.049, 5.24, 10.952], [4.845, 9.017, 13.704], [9.32, 8.074, 6.531], [2.61, 7.685, 8.616], [4.846, 8.746, 6.288], [6.202, 2.205, 7.547], [6.778, 5.261, 6.748], [9.393, 5.008, 12.535], [9.443, 6.507, 6.903], [10.428, 1.103, 10.082], [6.681, 1.965, 12.338], [1.699, 2.822, 7.738], [9.465, 6.393, 8.534], [7.808, 2.2, 5.496], [1.018, 8.19, 11.202], [5.853, 6.234, 10.665], [3.26, 8.761, 6.064], [10.079, 7.642, 10.712], [5.09, 1.649, 5.231], [9.194, 1.832, 6.273], [2.886, 1.559, 9.816], [5.101, 9.542, 12.23], [9.324, 9.931, 8.426], [1.054, 5.556, 10.278], [3.969, 6.852, 8.93], [2.619, 8.9, 7.542], [6.53, 4.688, 8.248], [0.549, 9.616, 11.927], [5.57, 3.0, 11.678], [3.077, 2.262, 8.374], [6.088, 8.315, 7.194], [6.265, 6.781, 6.703], [10.071, 6.127, 10.031], [1.555, 1.464, 12.065], [3.602, 1.123, 5.717], [3.916, 2.846, 11.834], [8.343, 5.433, 6.404], [1.749, 6.509, 7.904], [6.685, 9.976, 11.974], [0.371, 4.424, 12.916], [5.746, 3.326, 8.625], [9.141, 0.888, 9.107], [5.159, 7.468, 9.898], [5.972, 8.356, 8.826], [3.092, 10.142, 5.214], [4.138, 3.494, 8.475], [2.02, 0.554, 17.535], [0.845, 8.088, 21.345], [0.894, 9.839, 23.3], [7.667, 4.967, 17.791], [2.26, 9.837, 21.825], [4.717, 9.954, 19.278], [7.743, 9.206, 14.931], [7.508, 2.83, 21.844], [0.963, 8.0, 19.269], [6.097, 1.085, 21.355], [8.538, 3.176, 17.539], [4.69, 4.616, 17.731], [10.1, 4.581, 22.936], [2.022, 9.7, 19.781], [8.952, 9.835, 23.365], [0.939, 4.612, 19.298], [10.107, 3.306, 18.706], [8.62, 4.58, 21.557], [7.862, 2.125, 15.661], [7.508, 6.331, 21.843], [3.695, 9.835, 23.36], [8.954, 6.335, 23.365], [2.259, 2.836, 21.823], [7.292, 9.793, 19.743], [8.633, 6.966, 17.962], [4.547, 1.708, 18.174], [2.743, 9.732, 15.34], [7.512, 9.832, 21.839], [1.894, 4.822, 17.471], [4.807, 6.649, 19.212], [6.138, 2.831, 23.316], [6.093, 4.58, 21.357], [2.258, 6.337, 21.825], [3.374, 8.088, 21.541], [10.045, 8.592, 17.996], [8.623, 8.082, 21.552], [10.098, 8.083, 22.935], [6.131, 4.874, 19.106], [7.338, 6.504, 19.738], [6.094, 8.076, 21.357], [8.953, 2.83, 23.369], [10.101, 1.084, 22.934], [6.139, 6.329, 23.316], [1.171, 9.392, 16.457], [0.843, 4.586, 21.344], [6.356, 0.929, 18.87], [9.932, 3.67, 16.148], [10.212, 6.219, 19.069], [0.896, 2.836, 23.301], [5.922, 8.345, 19.318], [6.925, 2.948, 19.351], [4.842, 4.584, 22.938], [6.138, 9.833, 23.306], [3.411, 6.258, 17.859], [2.185, 6.308, 19.708], [3.377, 1.085, 21.539], [5.198, 2.442, 14.591], [4.842, 8.084, 22.938], [2.166, 7.938, 17.647], [6.759, 6.857, 13.145], [3.072, 0.885, 19.209], [3.373, 4.589, 21.541], [0.894, 6.335, 23.302], [8.092, 0.218, 16.221], [0.848, 1.09, 21.343], [4.843, 1.083, 22.936], [0.806, 7.864, 15.137], [2.2, 2.783, 19.608], [8.625, 1.083, 21.549], [6.959, 3.324, 14.346], [3.696, 2.836, 23.352], [3.696, 6.338, 23.357], [10.716, 5.509, 15.111], [6.33, 4.904, 15.214], [4.218, 0.858, 15.923], [6.572, 7.199, 15.348], [8.42, 3.931, 13.179], [4.259, 6.782, 16.072], [6.207, 0.145, 16.951], [9.152, 0.738, 12.35], [9.54, 8.518, 13.968], [1.74, 7.385, 12.378], [2.235, 5.156, 12.125], [6.901, 7.941, 17.58], [2.833, 2.575, 15.711], [3.056, 7.693, 14.31], [4.198, 6.161, 12.789], [8.836, 6.724, 16.037], [8.309, 1.19, 18.008], [4.092, 4.342, 15.447], [10.097, 10.393, 15.698], [1.19, 2.562, 16.966]]}, "run_times": ["melt and quench of 2 cells with the learned potential PET-MAD, 64 runs (164 atoms): 2,354 to 4,982 s each on 4 vCPUs (AMD EPYC, Intel Xeon).", "r²SCAN relaxation in VASP, 128 runs (164 atoms): 1,077 to 14,718 s each on 16 vCPUs (AMD EPYC, Intel Xeon).", "HSE06 single point in VASP, 4 runs (164 atoms): 1,086 to 1,858 s each on 16 vCPUs (AMD EPYC)."]}